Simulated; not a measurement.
{"formula": "ThIBr3", "space_group": "C2/m", "property": "orbital make-up of the electronic states", "method": {"name": "r²SCAN+rVV10, with Löwdin's projections of the states", "program": "our DFT code", "known_error": "In our tests on 61 crystals, our DFT code and VASP agreed within 0.05 eV on a centre and 1 point on a share nine times in ten, but another choice of orbitals often changes a share by 10 to 60% of itself, and typically moves a centre by 0.1 eV, or by 0.3 for an early metal's d and 0.7 for a metal's p."}, "notes": ["Our DFT code projects the states on free atoms' orbitals, made orthogonal by Löwdin's method, and our own script averages over energy, so counts and shares are approximate.", "A shell's centre is the mean energy of the middle 80% of its filled states, over all its element's atoms, and its marks are the means around their 10% and 90% points. Its count includes its share of the bonds, so a formally empty shell has one too.", "Energies are from the valence-band top, and states are counted down to −12 eV, or −17 for Th 6d, I 5p and Br 4p. A shell may have gaps between its marks, so its centre is a mean and needn't be a level. Weight in a distant band can pull a mark far out, and the centre too.", "The shares of the highest filled and the lowest empty state are means over any states that are degenerate with them. Those within 0.3 eV can differ, since a flatter band nearby can outweigh that state.", "In reality the 5f states of Th are much changed by spin–orbit coupling and by correlation, which are left out, so their figures are only a rough guide.", "The rest of the states lies in shells that aren't named, such as most elements' outer s, or in no orbital, as between the atoms. Most metals' empty p shells aren't projected on, so their neighbours' counts and shares take in part of that weight.", "The d shell of Th is wide enough to take in part of the neighbours' states, so its weight in the filled states can be too high.", "The f shell of Th is empty in the free atom, so its count is mixed in from other states, and its weight in the filled states depends much on the projection.", "r²SCAN puts the empty f levels of Th too low, so their share of the lowest empty states can be too high.", "These states are calculated without spin–orbit coupling, which would split Br 4p, I 5p, Th 5f and Th 6d.", "The remaining notes are on the crystal's structure and ground state.", "The gap of a halide in r²SCAN+rVV10 is typically 25 to 35% too narrow, by our tests.", "With spin–orbit coupling a gap in r²SCAN+rVV10 is usually too narrow, so it needn't be nearer the real one than the gap without."], "values": {"filled_shells": {"Th 6d": {"electrons_per_atom": 2.2, "centre_eV": null, "lower_mark_eV": null, "upper_mark_eV": -1.0}, "Th 5f": {"electrons_per_atom": 0.6, "centre_eV": -1.22, "lower_mark_eV": -2.5, "upper_mark_eV": -0.4}, "I 5p": {"electrons_per_atom": 5.2, "centre_eV": -1.12, "lower_mark_eV": -2.6, "upper_mark_eV": -0.2}, "Br 4p": {"electrons_per_atom": 5.2, "centre_eV": -1.69, "lower_mark_eV": -3.1, "upper_mark_eV": -0.6}}, "shares_within_0.3_eV_of_the_valence_band_top_percent": {"I 5p": 65, "Br 4p": 29, "Th 5f": 2, "Th 6d": 2, "the rest": 1}, "shares_within_0.3_eV_of_the_conduction_band_bottom_percent": {"Th 5f": 70, "Th 6d": 22, "I 5p": 2, "Br 4p": 1, "the rest": 5}, "shares_of_the_highest_filled_state_percent": {"I 5p": 64, "Br 4p": 30, "Th 5f": 4, "Th 6d": 1, "the rest": 1}, "shares_of_the_lowest_empty_state_percent": {"Th 5f": 52, "Th 6d": 37, "I 5p": 3, "Br 4p": 2, "the rest": 6}}, "structure": {"cell": {"a": 11.595, "b": 8.987, "c": 7.436, "beta": 96.93}, "sites": [["Th", "4i", 0.2016, 0, 0.4307], ["I", "4i", 0.0643, 0, 0.7699], ["Br", "4i", 0.3362, 0, 0.1558], ["Br", "8j", 0.1358, 0.3096, 0.3368]], "relaxed_in": "r²SCAN+rVV10", "starting_structure": "a calculated one, made by putting other elements into a structure from the Materials Project or the Crystallography Open Database and relaxing it with the learned potential PET-OMat"}, "ground_state": {"method": "r²SCAN+rVV10", "program": "our DFT code", "energy_above_hull_meV_per_atom": 41, "magnetic_order": "none"}, "notes_on_the_results": {"notes": ["Part of Th 6d lies far down, among the s bands, which pull its lower mark down to −12.6 eV, and can pull its centre too, which comes out at −3.23 eV, so neither is given as a value."]}, "run_times": {"this_property": ["Our DFT code, r²SCAN+rVV10 single point with density of states (10 atoms, 4×4×4 k-mesh, 8×8×8 k-mesh for the density of states): 27 s on 16 vCPUs (AMD EPYC)."]}}